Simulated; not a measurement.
{"formula": "NH4LiBeF4", "space_group": "Pna2_1", "property": "Seebeck coefficient against doping and temperature", "of": {"carriers": "electrons"}, "method": {"name": "Boltzmann equation at a constant relaxation time, on HSE06's bands with spin–orbit coupling, as our own script fitted them to its levels and r²SCAN's", "program": "The DFT code and BoltzTraP2 26.3.1", "known_error": "In our only tests with gaps over 1 eV in r²SCAN, on three oxides and TiCoSb, whose gaps reach 2.2 eV, it fell short of all 14 measured coefficients, typically by a third. Our checks add no k-points between the lines that a note describes, so a value can occasionally be off by several times what they show, above all where many bands cross near an edge, as in a supercell."}, "notes": ["Each mass is that of one parabolic band with as many electrons and the same conductivity or Seebeck coefficient.", "The values without an axis are for grains of all orientations side by side.", "While one sign of carrier conducts, the coefficient depends on how the relaxation time changes with energy, and not on its length. The second set of values has scattering in proportion to the density of states, which in doped crystals missed measurements by more, nearly always falling short, and sometimes had the wrong sign.", "The highest power factor is sought among the dopings of 10¹⁷ to 10²¹ per cm³ that give the coefficient the carriers' own sign, and leave the Fermi level within 0.5 eV of the gap.", "Doping only moves the Fermi level in the static crystal's bands, which is crude at 10²¹ per cm³. Phonon drag and polarons are left out, and whether the crystal can be so doped or so heated isn't calculated.", "The remaining notes are on the crystal's structure and ground state.", "The gap in r²SCAN is typically 20 to 30% too narrow, by our tests."], "values": {"net_doping_per_cm3": [1e+18, 1e+19, 1e+20, 1e+21], "seebeck_coefficient_microvolt_per_K": {"300 K": [-438, -245, -86, null], "600 K": [-528, -331, -150, null], "900 K": [-582, -384, -196, null]}, "seebeck_coefficient_with_scattering_by_density_of_states_microvolt_per_K": {"300 K": [-394, -203, -59, null], "600 K": [-482, -286, -112, null], "900 K": [-533, -337, -153, null]}, "seebeck_coefficient_by_axis_microvolt_per_K": {"a": {"300 K": [-438, -245, -85, null], "600 K": [-527, -330, -148, null], "900 K": [-581, -383, -195, null]}, "b": {"300 K": [null, null, -86, null], "600 K": [null, null, -150, null], "900 K": [-581, -384, -196, null]}, "c": {"300 K": [-438, -244, -86, null], "600 K": [-528, -332, -151, null], "900 K": [-582, -385, -197, null]}}, "conductivity_over_relaxation_time_1e18_per_ohm_m_s": {"300 K": [0.043, 0.43, 4.2, null], "600 K": [0.042, 0.42, 4.1, null], "900 K": [0.041, 0.41, 4.1, null]}, "conductivity_over_relaxation_time_by_axis_1e18_per_ohm_m_s": {"a": {"300 K": [0.041, 0.41, 4.1, null], "600 K": [0.041, 0.4, 4.0, null], "900 K": [0.04, 0.4, 3.9, null]}, "b": {"300 K": [null, null, 4.3, null], "600 K": [null, null, 4.2, null], "900 K": [0.042, 0.42, 4.1, null]}, "c": {"300 K": [0.044, 0.44, 4.3, null], "600 K": [0.043, 0.43, 4.3, null], "900 K": [0.042, 0.42, 4.2, null]}}, "fermi_level_above_the_conduction_band_bottom_eV": {"300 K": [-0.07, 0.0, 0.12, null], "600 K": [-0.19, -0.06, 0.1, null], "900 K": [-0.33, -0.15, 0.06, null]}, "conductivity_mass_in_electron_masses": {"300 K": [0.66, 0.66, 0.67, null], "600 K": [0.67, 0.67, 0.68, null], "900 K": [0.68, 0.68, 0.69, null]}, "seebeck_mass_in_electron_masses": {"300 K": [0.65, 0.65, 0.65, null], "600 K": [0.65, 0.65, 0.66, null], "900 K": [0.66, 0.66, 0.67, null]}, "highest_power_factor_over_relaxation_time_1e10_W_per_m_K2_s": {"300 K": 3.4, "600 K": 9.4, "900 K": 18}, "doping_at_that_power_factor_per_cm3": {"300 K": 4e+19, "600 K": 1e+20, "900 K": 3e+20}, "seebeck_coefficient_at_that_power_factor_microvolt_per_K": {"300 K": -133, "600 K": -132, "900 K": -125}, "gap_of_these_bands_eV": 9.1}, "structure": {"cell": {"a": 8.693, "b": 8.954, "c": 5.108}, "sites": [["Li", "4a", 0.1906, 0.0856, 0], ["Be", "4a", 0.201, 0.9148, 0.5002], ["N", "4a", 0.0029, 0.7338, 0.0108], ["H", "4a", 0.002, 0.2321, 0.3202], ["H", "4a", 0.0103, 0.8254, 0.1298], ["H", "4a", 0.0953, 0.3245, 0.559], ["H", "4a", 0.0988, 0.6681, 0.0414], ["F", "4a", 0.0218, 0.909, 0.4978], ["F", "4a", 0.2395, 0.2698, 0.1224], ["F", "4a", 0.2421, 0.4322, 0.7123], ["F", "4a", 0.2454, 0.5529, 0.1609]], "relaxed_in": "r²SCAN", "starting_structure": "a calculated one from the Materials Cloud three-dimensional crystals database, as copied in the data set Massive Atomic Diversity"}, "ground_state": {"method": "r²SCAN", "program": "dft", "energy_above_hull_meV_per_atom": 0, "magnetic_order": "none"}, "notes_on_the_results": {"notes": ["The bands are r²SCAN's, corrected by a fit to HSE06's own levels at 36 k-points. Near the edges the fit misses a point that is left out of it by about 1 meV, on average.", "The bands have a gap of 9.10 eV, against a gap of 7.65 eV in r²SCAN with spin–orbit coupling.", "Within 0.3 eV of their bottom, the conduction bands have minima at Γ (one valley).", "The sums count the calculated bands' states within 1.2 eV of the band edges, with BoltzTraP2's limit on the Fermi function's argument (fd._FD_XMAX) set to 60. For the second set, our script finds the mean squared velocity at each energy in bins of 0.005 meV, on up to eight randomly shifted k-meshes.", "BoltzTraP2 interpolated the bands from 220 k-points that symmetry leaves distinct, and misses further points near the edges by about 1 meV. The crystal's lattice planes lie up to 9.0 Å apart, so each k-point near a band edge was put on a line of 12 across the zone, at right angles to those planes. As a check, the sums were repeated with lines of half as many, and with a Fourier series that is smoother from one line to the next, each time with other random shifts. That changes the given tables of Seebeck coefficients and conductivities by 5% or less, with a coefficient's size taken as at least 86 μV/K and at most 500. Any that it changes by over 5%, or doesn't give, is null, as is an axis's coefficient wherever its conductivity is. So is any mass or power factor that rests on one, or itself changes by over 10%, or whose best doping isn't settled.", "A Seebeck coefficient is also null where the Fermi level would lie over 0.5 eV beyond the gap, which wasn't calculated."]}, "run_times": {"this_property": ["r²SCAN+SOC single point with band energies, 4 runs (44 atoms, 24 k-points): from 24 s (bands at 6 k-points) to 2.0 min (bands at 53 k-points) on 16 vCPUs, summing to 3.8 min.", "Gaussian-process model of a hybrid's correction to the bands, 3 runs: 1 to 2 s each on 4 vCPUs (AMD EPYC), summing to 4 s.", "HSE06+SOC single point with band energies, 2 runs (44 atoms, 8 k-points, light settings): 4.7 min (bands at 12 k-points) and 5.6 min (bands at 18 k-points) on 32 vCPUs (Intel Xeon).", "r²SCAN+SOC single point with band energies, 2 runs (44 atoms, 24 k-points, bands at 78 k-points): 3.4 to 4.6 min each on 16 vCPUs (Intel Xeon).", "BoltzTraP2, band interpolation and Boltzmann transport, 3 runs (44 atoms, 60 bands): from 87 s to 1.7 min (both of those: 220 irreducible k-points) on 4 vCPUs (AMD EPYC), summing to 4.8 min.", "BoltzTraP2, band interpolation and search for valleys (44 atoms, 60 bands, 70 irreducible k-points): 5 s on 4 vCPUs (AMD EPYC).", "Together these used 8.9 vCPU-hours."]}}